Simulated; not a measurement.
{"formula": "Mg3Zr2Ga3", "space_group": "Pmmm", "property": "electric field gradients and quadrupole couplings", "method": {"name": "r²SCAN", "program": "dft", "known_error": "In our tests on 74 crystals, 83 quadrupole couplings of various elements lay typically 10% from the measured ones, and within 25% four times in five, though small ones can be far off."}, "notes": ["The gradients are for atoms at rest. Vzz is the tensor's principal value of largest size. A coupling is the size of eQVzz/h, for the isotope's tabulated quadrupole moment Q (Stone, IAEA, INDC(NDS)-0833, 2021). A site's number counts its element's sites in the structure's order."], "caution": "Some of these results are doubtful; see the notes after them.", "values": {"sites": {"Mg1": {"Vzz_1e21_V_per_m2": 1.65, "asymmetry": 0.71, "isotope": "25Mg", "quadrupole_coupling_size_MHz": 7.93, "highest_NQR_line_MHz": 2.2}, "Mg2": {"Vzz_1e21_V_per_m2": 1.66, "asymmetry": 0.03, "isotope": "25Mg", "quadrupole_coupling_size_MHz": 8.0, "highest_NQR_line_MHz": 2.4}, "Mg3": {"Vzz_1e21_V_per_m2": 1.27, "asymmetry": 0.37, "isotope": "25Mg", "quadrupole_coupling_size_MHz": 6.12, "highest_NQR_line_MHz": 1.79}, "Zr": {"Vzz_1e21_V_per_m2": -1.85, "asymmetry": 0.69, "isotope": "91Zr", "quadrupole_coupling_size_MHz": 7.88, "highest_NQR_line_MHz": 2.19}, "Ga1": {"Vzz_1e21_V_per_m2": -10.6, "asymmetry": 0.96, "Vzz_axis": "along a", "isotope": "69Ga", "quadrupole_coupling_size_MHz": 43.9, "highest_NQR_line_MHz": 25.0}, "Ga2": {"Vzz_1e21_V_per_m2": 8.6, "asymmetry": 0.27, "Vzz_axis": "along c", "isotope": "69Ga", "quadrupole_coupling_size_MHz": 35.5, "highest_NQR_line_MHz": 18.0}}}, "structure": {"cell": {"a": 4.038, "b": 4.242, "c": 8.689}, "sites": [["Mg", "1a", 0, 0, 0], ["Mg", "1c", 0, 0, 0.5], ["Mg", "1f", 0.5, 0.5, 0], ["Zr", "2r", 0, 0.5, 0.2641], ["Ga", "1h", 0.5, 0.5, 0.5], ["Ga", "2s", 0.5, 0, 0.2467]], "relaxed_in": "r²SCAN", "starting_structure": "a guess, made by putting other elements into another crystal's structure, and relaxing or resizing it with learned potentials"}, "ground_state": {"method": "r²SCAN", "program": "dft", "energy_above_hull_meV_per_atom": 24, "magnetic_order": "none"}, "notes_on_the_results": {"notes": ["By Löwdin's projections, Ga1's p orbital along the axis of Vzz holds 1.07 electrons, and the two across it 0.73 each on average; Ga2's p orbital along the axis of Vzz holds 0.88 electrons, and the two across it 0.99 each on average. These counts move charge from anions to cations, so they compare only between sites with like neighbours, and to about 0.03 electron. In our tests such counts followed large changes of a gradient, but not always those of about 10%.", "At Mg1, Mg2, Mg3 and Zr, a coarser mesh of k-points may change the gradient by up to a quarter, or by 0.04 × 10²¹ V/m² where it is small.", "Where the asymmetry is near 1, Vzz's sign and axis say little."]}, "run_times": {"this_property": ["r²SCAN single point with electric field gradients, 2 runs (8 atoms): 10 s (1,210 k-points) and 19 s (2,730 k-points) on 16 vCPUs (AMD EPYC).", "r²SCAN single point (8 atoms, 576 k-points): 28 s on 4 vCPUs (AMD EPYC).", "Together these used 9.6 vCPU-minutes."]}}